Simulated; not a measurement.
{"formula": "SnBF4", "space_group": "P2_1/c", "property": "electric field gradients and quadrupole couplings", "method": {"name": "r²SCAN", "program": "dft", "known_error": "These runs use's own PAW data, which differ from the ground state's."}, "notes": ["The gradients are for atoms at rest. Vzz is the tensor's principal value of largest size. A coupling is the size of eQVzz/h, for the isotope's tabulated quadrupole moment Q (Stone, IAEA, INDC(NDS)-0833, 2021). A site's number counts its element's sites in the structure's order.", "Spin–orbit coupling is left out, which can move the gradients at and beside Sn. In our tests it moved some heavy elements' by next to nothing, and Bi's in Bi₂Se₃ by over half.", "The remaining notes are on the crystal's structure and ground state.", "The ground state's two gaps alone don't show whether spin–orbit coupling has inverted the bands."], "caution": "Some of these results are doubtful; see the notes after them.", "structure": {"cell": {"a": 6.702, "b": 5.687, "c": 8.822, "beta": 108.41}, "sites": [["Sn", "4e", -0.0014, 0.0643, 0.172], ["B", "4e", 0.3788, 0.52, 0.1507], ["F", "4e", 0.278, 0.1783, 0.5681], ["F", "4e", 0.2906, 0.7783, 0.5648], ["F", "4e", 0.3406, 0.526, 0.3015], ["F", "4e", 0.4066, 0.0133, 0.3229]], "relaxed_in": "r²SCAN", "starting_structure": "a calculated one from the Alexandria database"}, "values": {"sites": {"Sn": {"Vzz_1e21_V_per_m2": 42.5, "asymmetry": 0.75}, "B": {"Vzz_1e21_V_per_m2": 0.32, "asymmetry": 0.53, "Vzz_axis": "towards a neighbouring F", "isotope": "11B", "quadrupole_coupling_size_MHz": 0.316, "highest_NQR_line_MHz": 0.165}, "F1": {"Vzz_1e21_V_per_m2": 14.6, "asymmetry": 0.1}, "F2": {"Vzz_1e21_V_per_m2": 15.5, "asymmetry": 0.01}, "F3": {"Vzz_1e21_V_per_m2": 14.7, "asymmetry": 0.34}, "F4": {"Vzz_1e21_V_per_m2": 16.5, "asymmetry": 0.05}}}, "ground_state": {"method": "r²SCAN", "program": "dft", "energy_above_hull_meV_per_atom": 78, "magnetic_order": "none"}, "notes_on_the_results": {"notes": ["By Löwdin's projections in the DFT code, B's p orbital along the axis of Vzz holds 0.51 electrons, and the two across it 0.52 each on average. These counts move charge from anions to cations, so they compare only between sites with like neighbours, and to about 0.03 electron. In our tests an imbalance of under 0.2 electron followed the gradient poorly.", "At Sn, F1, F2, F3 and F4, a coarser mesh of k-points may change the gradient by up to a quarter, or by 0.04 × 10²¹ V/m² where it is small.", "The remaining notes are on the crystal's structure and ground state.", "The crystal's relaxation moved far from the starting structure.", "The ground state's bands, in r²SCAN, touch or overlap only slightly, and that functional can close a real gap."]}, "run_times": {"this_property": ["r²SCAN single point with electric field gradients (24 atoms, 576 k-points): 2.0 min on 16 vCPUs (Intel Xeon).", "r²SCAN single point with electric field gradients on a coarser k-mesh as a check (24 atoms, 288 k-points): 3.0 min on 4 vCPUs (Intel Xeon).", "r²SCAN single point (24 atoms, 120 k-points): 11 s on 16 vCPUs (Intel Xeon).", "Together these used 47 vCPU-minutes."]}}